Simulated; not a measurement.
{"formula": "Ba2Cu3ZnGe4", "space_group": "P-4m2", "property": "relaxed structure and formation energy", "method": {"name": "r²SCAN", "program": "dft", "known_error": "On alloys and other crystals with few anions or none in our tests, it missed measured formation enthalpies by 0.05 eV per atom and volumes by 1.5% on average. Its competing phases and elements may have used any of our builds. Put on one zero, their energies agreed within 0.13 meV per atom in nine of ten, but about one magnetic run in fifty ended in another state."}, "notes": ["A learned potential took the relaxation's first steps, and DFT finished it. No distortion of lower symmetry was looked for, except any that an order of spins or orbitals brings, so the crystal may be unstable against one.", "The hull is built from a list of measured and predicted phases of these elements, in the same method. Most of those were relaxed by a learned potential and then loosely by DFT, which in a few left the potential's cell as it was.", "In our tests the cohesive energies of 22 transition metals missed by 0.4 eV per atom on average, and a compound carries its elements' errors in proportion.", "The states at the Fermi level are averaged over about 0.1 eV.", "A label such as Cu1 counts that element's sites, in the structure's order.", "The formation energy is relative to bcc Ba, fcc Cu, hcp Zn and diamond Ge.", "Our list of phases has no other structure of this formula, so none was compared."], "structure": {"cell": {"a": 4.382, "c": 10.566}, "sites": [["Ba", "2g", 0, 0.5, 0.25], ["Cu", "1a", 0, 0, 0], ["Cu", "2g", 0, 0.5, 0.6212], ["Zn", "1b", 0.5, 0.5, 0], ["Ge", "1c", 0.5, 0.5, 0.5], ["Ge", "1d", 0, 0, 0.5], ["Ge", "2g", 0, 0.5, 0.8713]], "relaxed_in": "r²SCAN", "before_relaxation": {"source": "a calculated one from the Alexandria database", "space_group": "P-4m2", "cell": {"a": 4.425, "c": 10.672}, "sites": [["Ba", "2g", 0, 0.5, 0.2497], ["Cu", "1a", 0, 0, 0], ["Cu", "2g", 0, 0.5, 0.6224], ["Zn", "1b", 0.5, 0.5, 0], ["Ge", "1c", 0.5, 0.5, 0.5], ["Ge", "1d", 0, 0, 0.5], ["Ge", "2g", 0, 0.5, 0.8703]]}}, "values": {"formation_energy_eV_per_atom": -0.338, "energy_above_hull_meV_per_atom": 71, "cohesive_energy_eV_per_atom": 3.61, "band_gap_eV": 0.0, "states_at_fermi_level_per_eV_per_atom": 0.4, "unenhanced_sommerfeld_coefficient_mJ_per_K2_per_mol_of_atoms": 0.95, "density_g_per_cm3": 6.72, "volume_Å3_per_atom": 20.29, "magnetic_order": "none", "dimensions_of_bonding": 3, "is_polar": false, "nearest_neighbours_Å": {"Cu–Ge": 2.54, "Zn–Ge": 2.58, "Ba–Ge": 3.35}, "neighbours": {"Ba": "8 Ge (4 at 3.35 and 4 at 3.43 Å), 6 Cu (4 at 3.38 and 2 at 3.43 Å) and 2 Zn at 3.43 Å [1 more Ge at 4.00 Å]", "Cu1": "4 Ge at 2.58 Å, 4 Zn at 3.10 Å and 4 Ba at 3.43 Å", "Cu2": "5 Ge (4 at 2.54 and 1 at 2.64 Å) and 4 Ba at 3.38 Å", "Zn": "4 Ge at 2.58 Å, 4 Cu at 3.10 Å and 4 Ba at 3.43 Å", "Ge1 and Ge2": "4 Cu at 2.54 Å, 4 Ge at 3.10 Å and 4 Ba at 3.43 Å", "Ge3": "3 Cu (2 at 2.58 and 1 at 2.64 Å), 2 Zn at 2.58 Å and 4 Ba at 3.35 Å [1 more Ba at 4.00 Å]"}, "lowest_mixture_of_other_formulas": [{"formula": "BaGe2", "space_group": "Pnma", "share_of_atoms": 0.6, "formation_energy_eV_per_atom": -0.631, "structure_is_from": "the Materials Project"}, {"formula": "Cu3Zn", "space_group": "Pm-3m", "share_of_atoms": 0.4, "formation_energy_eV_per_atom": -0.076, "structure_is_by_analogy": true}], "energy_above_that_mixture_meV_per_atom": 71}, "notes_on_the_results": {"notes": ["No lower state came from starting with parallel or opposed spins."]}, "run_times": {"relaxation_and_ground_state": ["The learned potential PET-MAD, first guess at the structure, which DFT may not use (10 atoms): 12 s on 4 vCPUs (AMD EPYC).", "r²SCAN single point, 9 runs (10 atoms): from 15 s (192 k-points, light settings) to 40 s (192 k-points, spin-polarised, light settings) on 4 vCPUs (AMD EPYC), summing to 3.9 min.", "r²SCAN single point, 3 runs (20 atoms, spin-polarised, light settings): from 23 s (98 k-points) to 34 s (96 k-points) on 16 vCPUs (AMD EPYC), summing to 81 s.", "r²SCAN relaxation, 2 runs (10 atoms): 13 s (196 k-points, 5 steps) and 16 s (432 k-points, 4 steps) on 16 vCPUs (AMD EPYC).", "r²SCAN single point with band energies (10 atoms, 256 k-points, bands at 121 k-points): 16 s on 16 vCPUs (AMD EPYC).", "Together these used 50 vCPU-minutes."]}}